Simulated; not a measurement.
{"material": "LaGa₀.₂₅Sc₀.₇₅O₃/Ba₀.₅Ca₀.₅SnO₃ on PrScO₃(001)", "family": "junctions of perovskite oxides", "design": {"substrate": "PrScO3", "face": "001", "first": "LaGa0.25Sc0.75O3", "second": "Ba0.5Ca0.5SnO3"}, "junction": "LaGa₀.₂₅Sc₀.₇₅O₃/Ba₀.₅Ca₀.₅SnO₃ on PrScO₃(001)", "structure": "perovskite", "substrate": "PrScO₃", "face": "(001)", "method": {"program": "dft", "version": "0.2.0 for most permittivities and relaxations of superlattices", "settings": "PAW at 520 eV. Each layer is relaxed in r²SCAN as a strained bulk crystal. Its band edges are those of a dielectric-dependent hybrid, which is PBE0 with its share of exact exchange set once to the inverse of the layer's electronic permittivity in r²SCAN. r²SCAN adds the shifts from a finer k-mesh and from spin–orbit coupling. The potentials at the atoms of an r²SCAN superlattice line up the two layers, whose middles are held while the interfaces relax, and the barriers are the mean of its two interfaces'."}, "check_against_measurements": {"summary": "The barrier for holes was compared with five measured junctions (Schafranek et al., 2011; Treske et al., 2015; Baniecki et al., 2017; Kim et al., 2019; Hoffmann et al., 2026), which are too few for a verdict. Two of the five are photoemission values that their authors think 0.3 and 0.4 eV too small, and two more junctions were left out since laboratories disagree. Its mean error was 0.58 eV in a value, more than the measured values' mean size of 0.34 eV, and 0.43 eV in a change between two junctions, which beats predicting no change (0.73 eV) only through one of the five. Two barriers calculated as 1.1 eV were measured as 0.16 and 0.30 eV, and one calculated as −0.54 eV as 0.15 eV. HSE06, which hadn't been chosen beforehand, did better on the same five, with 0.37 eV in a value and 0.16 eV in a change. The barrier for electrons did worse than predicting no change, with a mean error of 1.2 eV on six junctions, whose values were derived from valence offsets and gaps, or from tunnelling fits that their authors call underestimates (Kim et al., 2017 and 2019; Cho et al., 2021). Alloys and the gaps are unchecked.", "properties": {"barrier for holes": {"bar": "missed, with too few cases, an error in a change of 0.43 eV, against a bar of 0.35 and 0.73 for predicting no change, and an error in a value of 0.58 eV, against a bar of 0.17", "least_change_taken_as_resolved": "0.75 eV"}}, "failed": {"barrier for electrons": "an error in a change of 0.83 eV, against a bar of 0.13 and 0.27 for predicting no change"}}, "warnings": "An alloy is one small ordered cell, the interfaces are undoped, and the atoms don't vibrate. Whether a layer could be grown, or would relax its strain, separate or take another structure, is untested. Each bulk layer keeps a centre of inversion, so a ferroelectric is calculated unpolarised. The superlattice's free planes can polarise. In five junctions with a titanate, barring their moves in the plane changed the r²SCAN line-up by up to 0.05 eV. Relaxed in the DFT code's r²SCAN, eleven alloys' lattice constants lay from 0.1% below to 0.8% above the interpolated ones, so an alloy's strains can be out by that much. Two B cations in equal amounts are in rock-salt order, whose gap may be far from a random alloy's. The layers share an AO plane at one interface and a BO₂ plane at the other, and the barriers are the mean of the two. Those planes leave no charge even where the cations' valences differ, so any electron gas is left out.", "definitions": "The barrier for electrons is the second layer's conduction edge less the first's, and that for holes is the first's valence edge less the second's. Of the four methods, the last is the result, and the only one that the check against measurements speaks of. The substrate only sets the lattice in the plane. Strain is positive under tension, against a lattice that in an alloy is interpolated linearly between calculated ones.", "barriers_from_the_first_layer_into_the_second_eV": {"r²SCAN": {"electrons": -2.581, "holes": 0.456}, "HSE06": {"electrons": -3.138, "holes": 0.555}, "dielectric-dependent hybrid": {"electrons": -3.048, "holes": 0.71}, "that hybrid with spin–orbit coupling": {"electrons": -3.051, "holes": 0.718}}, "calculated_alignment": "staggered (type II)", "layers": [{"material": "LaGa₀.₂₅Sc₀.₇₅O₃", "is_an_ordered_model_of_an_alloy": true, "strains_along_the_cell_vectors_in_the_plane_percent": [0.55, 0.55], "principal_strains_in_the_plane_percent": [0.55, 0.55], "strain_along_the_growth_percent": -0.44, "mean_bonds_A": {"Ga–O": 2.022, "Sc–O": 2.097}, "mean_B_O_B_angles_degrees": {"in the plane": 151.6, "across the plane": 149.6}, "electronic_permittivity_r2scan": 4.64, "share_of_exact_exchange": 0.216, "orbitals_of_the_edges_r2scan": {"valence": {"O 2p": 0.971, "La 5p": 0.009, "La 5d": 0.011}, "conduction": {"O 2p": 0.032, "Sc 3d": 0.558, "La 5d": 0.106, "La 4f": 0.302}}, "gap_eV": {"r²SCAN": 4.608, "HSE06": 5.973, "dielectric-dependent hybrid": 6.372, "that hybrid with spin–orbit coupling": 6.37}, "structure_before_relaxing_A": {"symbols": ["O", "O", "O", "O", "O", "O", "O", "O", "O", "O", "O", "O", "Ga", "Sc", "Sc", "Sc", "La", "La", "La", "La"], "cell": [[5.708, 0.0, 0.0], [0.0, 5.708, 0.0], [0.0, 0.0, 8.001812]], "positions": [[1.2843, 1.5697, -0.200058], [4.1383, 1.2843, 0.200058], [1.5697, 4.4237, -0.200058], [4.4237, 4.1383, 0.200058], [0.285383, 0.0, 2.000453], [2.568617, 2.854, 2.000453], [1.2843, 1.5697, 4.200963], [4.1383, 1.2843, 3.800848], [1.5697, 4.4237, 4.200963], [4.4237, 4.1383, 3.800848], [-0.285383, 0.0, 6.001359], [3.139383, 2.854, 6.001359], [0.0, 0.0, 0.0], [2.854, 2.854, 0.0], [0.0, 0.0, 4.000906], [2.854, 2.854, 4.000906], [2.854, 0.0, 2.000453], [0.0, 2.854, 2.000453], [2.854, 0.0, 6.001359], [0.0, 2.854, 6.001359]]}, "structure_after_relaxing_A": {"symbols": ["O", "O", "O", "O", "O", "O", "O", "O", "O", "O", "O", "O", "Ga", "Sc", "Sc", "Sc", "La", "La", "La", "La"], "cell": [[5.708, 0.0, 0.0], [0.0, 5.708, 0.0], [0.01318, -0.0207, 7.99272]], "positions": [[1.207031, 1.582182, 7.620506], [4.121854, 1.193899, 0.381982], [1.599327, 4.493401, 7.610737], [4.514149, 4.105118, 0.372214], [0.51969, 0.133206, 1.937576], [2.329007, 3.005991, 1.990911], [1.162773, 1.688843, 4.383079], [4.019354, 1.140114, 3.59465], [1.701826, 4.547186, 4.39807], [4.558407, 3.998457, 3.609641], [5.201491, -0.153906, 6.055143], [3.392174, 2.681309, 6.001809], [0.0, 0.0, 0.0], [2.854, 2.854, 0.0], [0.00659, -0.01035, 3.99636], [2.86059, 2.84365, 3.99636], [2.90965, -0.210977, 1.96887], [-0.036946, 2.622697, 1.963103], [2.81153, 0.190278, 6.02385], [0.050126, 3.064603, 6.029617]]}}, {"material": "Ba₀.₅Ca₀.₅SnO₃", "is_an_ordered_model_of_an_alloy": true, "strains_along_the_cell_vectors_in_the_plane_percent": [-0.16, -0.16], "principal_strains_in_the_plane_percent": [-0.16, -0.16], "strain_along_the_growth_percent": 0.94, "mean_bonds_A": {"Sn–O": 2.064}, "mean_B_O_B_angles_degrees": {"in the plane": 159.1, "across the plane": 157.6}, "electronic_permittivity_r2scan": 4.14, "share_of_exact_exchange": 0.242, "orbitals_of_the_edges_r2scan": {"valence": {"O 2p": 0.985, "Ba 5p": 0.012}, "conduction": {"O 2s": 0.236, "O 2p": 0.197, "Sn 5s": 0.472, "Ba 5s": 0.005, "Ba 6s": 0.048, "Ca 4s": 0.039}}, "gap_eV": {"r²SCAN": 2.483, "HSE06": 3.391, "dielectric-dependent hybrid": 4.035, "that hybrid with spin–orbit coupling": 4.037}, "structure_before_relaxing_A": {"symbols": ["O", "O", "O", "O", "O", "O", "O", "O", "O", "O", "O", "O", "Sn", "Sn", "Sn", "Sn", "Ba", "Ca", "Ba", "Ca"], "cell": [[5.708, 0.0, 0.0], [0.0, 5.708, 0.0], [0.0, 0.0, 8.093647]], "positions": [[1.2843, 1.5697, -0.202318], [4.1383, 1.2843, 0.202318], [1.5697, 4.4237, -0.202318], [4.4237, 4.1383, 0.202318], [0.285433, 0.0, 2.023412], [2.568567, 2.854, 2.023412], [1.2843, 1.5697, 4.249141], [4.1383, 1.2843, 3.844506], [1.5697, 4.4237, 4.249141], [4.4237, 4.1383, 3.844506], [-0.285433, 0.0, 6.070235], [3.139433, 2.854, 6.070235], [0.0, 0.0, 0.0], [2.854, 2.854, 0.0], [0.0, 0.0, 4.046824], [2.854, 2.854, 4.046824], [2.854, 0.0, 2.023412], [0.0, 2.854, 2.023412], [2.854, 0.0, 6.070235], [0.0, 2.854, 6.070235]]}, "structure_after_relaxing_A": {"symbols": ["O", "O", "O", "O", "O", "O", "O", "O", "O", "O", "O", "O", "Sn", "Sn", "Sn", "Sn", "Ba", "Ca", "Ba", "Ca"], "cell": [[5.708, 0.0, 0.0], [0.0, 5.708, 0.0], [0.0, 0.0, 8.162344]], "positions": [[1.183562, 1.670452, 7.794967], [4.107689, 1.253689, 0.000236], [1.600311, 4.454311, 8.162108], [4.524438, 4.037548, 0.367377], [0.169887, 0.367488, 2.040586], [2.486596, 2.684103, 2.040586], [1.183562, 1.670452, 4.448549], [4.107689, 1.253689, 4.080936], [1.600311, 4.454311, 4.081408], [4.524438, 4.037548, 3.713795], [5.538113, -0.367488, 6.121758], [3.221404, 3.023897, 6.121758], [0.0, -0.0, -0.0], [2.854, 2.854, -0.0], [0.0, -0.0, 4.081172], [2.854, 2.854, 4.081172], [2.912462, -0.058034, 2.040586], [0.083402, 2.771077, 2.040586], [2.795538, 0.058034, 6.121758], [-0.083402, 2.936923, 6.121758]]}}], "superlattice": {"thicknesses_A": {"Ba₀.₅Ca₀.₅SnO₃": 22.4, "LaGa₀.₂₅Sc₀.₇₅O₃": 26.0}, "atoms_held": [1, 3, 6, 8, 11, 14, 17, 20, 23, 26, 29, 31, 34, 36, 39, 42, 45, 48, 51, 53, 56, 59, 63, 66, 70, 73, 76, 79, 82, 85, 89, 92, 95, 98, 102, 105, 108, 111, 115, 118], "structure_before_relaxing_A": {"symbols": ["O", "O", "O", "O", "O", "O", "O", "O", "O", "O", "O", "O", "O", "O", "O", "O", "O", "O", "O", "O", "O", "O", "O", "O", "O", "O", "O", "O", "O", "O", "O", "O", "O", "Sn", "Sn", "Sn", "Sn", "Sn", "Sn", "Sn", "Sn", "Sn", "Sn", "Sn", "Ba", "Ba", "Ba", "Ca", "Ca", "Ca", "Ba", "Ba", "Ca", "Ca", "Ca", "O", "O", "O", "O", "O", "O", "O", "O", "O", "O", "O", "O", "O", "O", "O", "O", "O", "O", "O", "O", "O", "O", "O", "O", "O", "O", "O", "O", "O", "O", "O", "O", "O", "O", "O", "O", "O", "O", "O", "Ga", "Ga", "Ga", "Sc", "Sc", "Sc", "Sc", "Sc", "Sc", "Sc", "Sc", "Sc", "Sc", "La", "La", "La", "La", "La", "La", "La", "La", "La", "La", "La", "La", "La"], "cell": [[5.708, 0.0, 0.0], [0.0, 5.708, 0.0], [0.042835, -0.067275, 48.422786]], "positions": [[1.226397, 1.603177, 48.055409], [1.183562, 1.670452, 7.794967], [1.183562, 1.670452, 15.957311], [4.107689, 1.253689, 8.16258], [4.107689, 1.253689, 16.324924], [1.643146, 4.387036, 48.42255], [1.600311, 4.454311, 8.162108], [1.600311, 4.454311, 16.324452], [4.524438, 4.037548, 8.529721], [4.524438, 4.037548, 16.692065], [0.169887, 0.367488, 2.040586], [0.169887, 0.367488, 10.20293], [0.169887, 0.367488, 18.365274], [2.486596, 2.684103, 2.040586], [2.486596, 2.684103, 10.20293], [2.486596, 2.684103, 18.365274], [1.183562, 1.670452, 4.448549], [1.183562, 1.670452, 12.610893], [1.183562, 1.670452, 20.773237], [4.107689, 1.253689, 4.080936], [4.107689, 1.253689, 12.24328], [4.107689, 1.253689, 20.405624], [1.600311, 4.454311, 4.081408], [1.600311, 4.454311, 12.243752], [1.600311, 4.454311, 20.406096], [4.524438, 4.037548, 3.713795], [4.524438, 4.037548, 11.876139], [4.524438, 4.037548, 20.038483], [5.538113, 5.340512, 6.121758], [5.538113, 5.340512, 14.284102], [3.221404, 3.023897, 6.121758], [3.221404, 3.023897, 14.284102], [3.221404, 3.023897, 22.446446], [0.0, 0.0, -0.0], [5.708, 0.0, 8.162344], [5.708, 0.0, 16.324688], [2.854, 2.854, 8.162344], [2.854, 2.854, 16.324688], [5.708, 0.0, 4.081172], [5.708, 0.0, 12.243516], [5.708, 0.0, 20.40586], [2.854, 2.854, 4.081172], [2.854, 2.854, 12.243516], [2.854, 2.854, 20.40586], [2.912462, 5.649966, 2.040586], [2.912462, 5.649966, 10.20293], [2.912462, 5.649966, 18.365274], [0.083402, 2.771077, 2.040586], [0.083402, 2.771077, 10.20293], [0.083402, 2.771077, 18.365274], [2.795538, 0.058034, 6.121758], [2.795538, 0.058034, 14.284102], [5.624598, 2.936923, 6.121758], [5.624598, 2.936923, 14.284102], [5.624598, 2.936923, 22.446446], [1.197146, 1.597707, 24.072412], [1.210326, 1.577007, 32.065132], [1.223506, 1.556307, 40.057852], [4.125149, 1.188724, 24.826608], [4.138329, 1.168024, 32.819328], [4.151509, 1.147324, 40.812048], [4.121854, 1.193899, 0.381982], [1.589442, 4.508926, 24.062643], [1.602622, 4.488226, 32.055363], [1.615802, 4.467526, 40.048083], [4.517444, 4.099943, 24.81684], [4.530624, 4.079243, 32.80956], [4.543804, 4.058543, 40.80228], [4.514149, 4.105118, 0.372214], [0.522985, 0.128031, 26.382202], [0.536165, 0.107331, 34.374922], [0.549345, 0.086631, 42.367642], [2.332302, 3.000816, 26.435537], [2.345482, 2.980116, 34.428257], [2.358662, 2.959416, 42.420977], [1.166068, 1.683668, 28.827705], [1.179248, 1.662968, 36.820425], [1.192428, 1.642268, 44.813145], [4.022649, 1.134939, 28.039276], [4.035829, 1.114239, 36.031996], [4.049009, 1.093539, 44.024716], [1.705121, 4.542011, 28.842696], [1.718301, 4.521311, 36.835416], [1.731481, 4.500611, 44.828136], [4.561702, 3.993282, 28.054267], [4.574882, 3.972582, 36.046987], [4.588062, 3.951882, 44.039707], [5.191606, 5.569619, 22.507049], [5.204786, 5.548919, 30.499769], [5.217966, 5.528219, 38.492489], [5.231146, 5.507519, 46.485209], [3.395469, 2.676134, 30.446435], [3.408649, 2.655434, 38.439155], [3.421829, 2.634734, 46.431875], [5.711295, -0.005175, 24.444626], [5.724475, -0.025875, 32.437346], [5.737655, -0.046575, 40.430066], [2.857295, 2.848825, 24.444626], [2.870475, 2.828125, 32.437346], [2.883655, 2.807425, 40.430066], [2.854, 2.854, 0.0], [5.717885, -0.015525, 28.440986], [5.731065, -0.036225, 36.433706], [5.744245, -0.056925, 44.426426], [2.863885, 2.838475, 28.440986], [2.877065, 2.817775, 36.433706], [2.890245, 2.797075, 44.426426], [2.912945, 5.491848, 26.413496], [2.926125, 5.471148, 34.406216], [2.939305, 5.450448, 42.398936], [5.674349, 2.617522, 26.407729], [5.687529, 2.596822, 34.400449], [5.700709, 2.576122, 42.393169], [2.801645, 0.205803, 22.475756], [2.814825, 0.185103, 30.468476], [2.828005, 0.164403, 38.461196], [2.841185, 0.143703, 46.453916], [0.053421, 3.059428, 30.474243], [0.066601, 3.038728, 38.466963], [0.079781, 3.018028, 46.459683]]}, "structure_after_relaxing_A": {"symbols": ["O", "O", "O", "O", "O", "O", "O", "O", "O", "O", "O", "O", "O", "O", "O", "O", "O", "O", "O", "O", "O", "O", "O", "O", "O", "O", "O", "O", "O", "O", "O", "O", "O", "Sn", "Sn", "Sn", "Sn", "Sn", "Sn", "Sn", "Sn", "Sn", "Sn", "Sn", "Ba", "Ba", "Ba", "Ca", "Ca", "Ca", "Ba", "Ba", "Ca", "Ca", "Ca", "O", "O", "O", "O", "O", "O", "O", "O", "O", "O", "O", "O", "O", "O", "O", "O", "O", "O", "O", "O", "O", "O", "O", "O", "O", "O", "O", "O", "O", "O", "O", "O", "O", "O", "O", "O", "O", "O", "O", "Ga", "Ga", "Ga", "Sc", "Sc", "Sc", "Sc", "Sc", "Sc", "Sc", "Sc", "Sc", "Sc", "La", "La", "La", "La", "La", "La", "La", "La", "La", "La", "La", "La", "La"], "cell": [[5.708, 0.0, 0.0], [0.0, 5.708, 0.0], [0.042835, -0.067275, 48.422786]], "positions": [[1.309133, 1.492782, 48.004305], [1.183562, 1.670452, 7.794967], [1.169192, 1.659394, 15.975949], [4.107689, 1.253689, 8.16258], [4.10936, 1.259082, 16.40602], [1.699296, 4.426038, 48.070665], [1.600311, 4.454311, 8.162108], [1.583467, 4.435078, 16.276445], [4.524438, 4.037548, 8.529721], [4.504158, 4.029941, 16.673641], [0.243078, 0.323247, 2.071744], [0.169887, 0.367488, 10.20293], [0.224157, 0.305655, 18.386016], [2.419424, 2.758539, 2.083074], [2.486596, 2.684103, 10.20293], [2.417692, 2.750598, 18.394698], [1.144407, 1.677499, 4.482982], [1.183562, 1.670452, 12.610893], [1.247627, 1.612442, 20.865957], [4.099574, 1.265135, 4.000415], [4.107689, 1.253689, 12.24328], [4.036375, 1.137616, 20.327607], [1.574097, 4.456324, 4.16587], [1.600311, 4.454311, 12.243752], [1.707184, 4.510713, 20.727927], [4.494153, 4.053225, 3.757997], [4.524438, 4.037548, 11.876139], [4.611822, 3.967363, 19.963743], [5.503302, 5.357177, 6.140206], [5.538113, 5.340512, 14.284102], [3.227111, 2.999778, 6.125799], [3.221404, 3.023897, 14.284102], [3.376946, 2.815819, 22.398224], [0.00835, -0.022228, 0.039656], [5.708, -0.0, 8.162344], [5.701227, -0.022383, 16.336258], [2.854, 2.854, 8.162344], [2.834166, 2.846352, 16.333379], [5.693907, -0.004903, 4.105601], [5.708, 0.0, 12.243516], [5.710604, -0.017473, 20.453621], [2.81902, 2.854737, 4.089893], [2.854, 2.854, 12.243516], [2.909712, 2.844055, 20.427075], [2.89789, 5.616102, 2.024043], [2.912462, 5.649966, 10.20293], [2.890417, 5.603498, 18.394945], [0.032715, 2.713351, 2.202261], [0.083402, 2.771077, 10.20293], [0.029145, 2.696742, 18.279902], [2.797091, 0.066698, 6.120011], [2.795538, 0.058034, 14.284102], [5.625244, 2.958304, 6.146519], [5.624598, 2.936923, 14.284102], [5.759346, 3.067383, 22.548307], [1.200791, 1.59418, 24.03586], [1.210326, 1.577007, 32.065132], [1.225373, 1.553923, 40.049795], [4.112545, 1.157137, 24.710953], [4.138329, 1.168024, 32.819328], [4.155435, 1.143639, 40.807552], [4.08782, 1.163511, 0.078598], [1.620364, 4.52817, 24.093135], [1.602622, 4.488226, 32.055363], [1.617782, 4.463856, 40.049325], [4.526412, 4.110067, 24.794053], [4.530624, 4.079243, 32.80956], [4.545318, 4.054764, 40.793944], [4.665413, 3.955863, 0.414758], [0.521355, 0.1446, 26.363767], [0.536165, 0.107331, 34.374922], [0.550789, 0.084155, 42.34612], [2.353037, 2.985405, 26.404624], [2.345482, 2.980116, 34.428257], [2.364402, 2.938808, 42.408299], [1.179582, 1.680484, 28.823909], [1.179248, 1.662968, 36.820425], [1.201914, 1.621333, 44.810515], [4.030625, 1.132618, 28.016802], [4.035829, 1.114239, 36.031996], [4.049484, 1.072763, 44.060755], [1.718643, 4.543445, 28.818966], [1.718301, 4.521311, 36.835416], [1.755258, 4.505875, 44.754477], [4.577437, 3.987545, 28.027013], [4.574882, 3.972582, 36.046987], [4.596635, 3.936556, 43.992529], [5.25403, 5.442481, 22.437912], [5.207723, 5.546277, 30.489138], [5.217966, 5.528219, 38.492489], [5.276395, 5.414373, 46.426505], [3.399831, 2.676787, 30.437868], [3.408649, 2.655434, 38.439155], [3.398892, 2.72411, 46.422117], [5.746233, -0.021625, 24.41917], [5.724475, -0.025875, 32.437346], [5.7392, -0.048856, 40.416062], [2.847193, 2.860359, 24.397182], [2.870475, 2.828125, 32.437346], [2.887117, 2.803067, 40.422485], [2.920102, 2.847782, 0.065018], [5.725364, -0.013098, 28.421005], [5.731065, -0.036225, 36.433706], [5.764669, -0.091141, 44.377327], [2.87649, 2.83453, 28.42057], [2.877065, 2.817775, 36.433706], [2.89447, 2.802986, 44.416772], [2.926047, 5.484598, 26.390668], [2.926125, 5.471148, 34.406216], [2.947234, 5.440136, 42.390017], [5.687588, 2.621757, 26.35018], [5.687529, 2.596822, 34.400449], [5.711468, 2.570423, 42.370403], [2.834058, 0.193713, 22.547341], [2.815264, 0.185227, 30.45629], [2.828005, 0.164403, 38.461196], [2.865273, 0.161426, 46.387031], [0.059265, 3.058438, 30.457509], [0.066601, 3.038728, 38.466963], [0.068801, 2.944244, 46.466257]]}}, "run_times": ["r²SCAN relaxation of a strained layer in the DFT code, 4 runs (20 atoms): 81 to 137 s each on 16 vCPUs (Intel Xeon).", "r²SCAN bands and permittivity of a strained layer in the DFT code, 2 runs (20 atoms): 142 to 184 s each on 16 vCPUs (AMD EPYC, Intel Xeon).", "r²SCAN, HSE06, dielectric-dependent hybrid and spin–orbit levels of a strained layer in the DFT code, 2 runs (20 atoms): 205 to 624 s each on 16 vCPUs (Intel Xeon).", "r²SCAN relaxation of the superlattice (120 atoms): 292 s on 16 vCPUs (Intel Xeon)."]}